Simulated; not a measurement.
{"fragment": "Ti(HN(CH3)2)CpN", "formula": "TiC7H12N2", "abbreviations": {"Cp": "cyclopentadienyl, C5H5"}, "face": "TiN(100)", "about": "Part of a network of reactions for the thermal atomic layer deposition of TiN on itself. The slab was cut from the crystal at rev-vdW-DF2's lattice (a = 4.230 Å), and is 6.4 Å thick, with its lowest 50% of atoms held and N and Ti outermost. In rev-vdW-DF2 it had the lowest surface energy of 6 endings with the film's own formula, of 6 low-index faces that aren't polar, each in its smallest cell. In rev-vdW-DF2's tests of this slab with Cl, CO and an adatom, a finer k-mesh than the energies' moved an energy of adsorption by up to 0.03 eV (1.4%), a wider cell (where the site was the same) by 0.010 eV (0.5%), and more held layers by 0.12 eV (6.2%), where the percentages are of those energies' mean size. Its low work function can bring the program's warning of density in the vacuum, but 7.5 Å more vacuum moved the energies of NH₃, NH₂ and Br by under 0.001 eV (0.1% of their binding). Vibrations are taken on a rigid slab, so by the reduced mass the stretch of a bond to one of its N, other than H's, can be a quarter or more too low.", "method": "Plane-wave PAW DFT. rev-vdW-DF2 made the structures and vibrations, from starts that learned potentials proposed, and r²SCAN+rVV10, optB88-vdW and RPBE are single points on those structures. optB88-vdW is close kin to rev-vdW-DF2, so their agreement shows little, and RPBE has no dispersion, so it binds large fragments too weakly. A star marks what is adsorbed. Each fragment is alone in its cell on a clean face, where a film that grows is crowded and rough. Energies are electronic, with no zero-point energy unless they say so. The slab is Ti60N60, with its lowest 60 atoms held, in a cell of 1.34 nm² by 25 Å, with a dipole correction. Its k-mesh is 2×2 shifted for structures and 2×2 shifted for energies, which are extrapolated from a Gaussian smearing of 0.2 eV. Each energy had a search for lower electronic states. rev-vdW-DF2's also tested for a magnet, and the other methods have spin only where it found one. Free molecules and solids were relaxed in rev-vdW-DF2 too, in cells and meshes of their own, and each method has one cutoff for them and the slab. Atoms count as bonded within 1.22 times the sum of their covalent radii plus 0.1 Å, and hollows of different stacking aren't told apart. Wavenumbers are with the slab held still, so by the reduced mass the stretch of a bond to one of its atoms is too low, by up to about half where that atom is much the lighter.", "search": "The learned potential PET-MAD relaxed 112 starts, which were made by docking it at random sites. It then tried 96 changes to the lowest. Another learned potential relaxed 144 more starts. DFT relaxed 4 of the proposed structures.", "known_errors": ["Against 9 binding energies of H, O and small molecules on Ru, Rh and Ir, derived from measurements, the mean absolute error was 0.33 eV (29% of the mean size) in rev-vdW-DF2, 0.49 (43%) in r²SCAN+rVV10, 0.33 (29%) in optB88-vdW and 0.29 (25%) in RPBE. In rev-vdW-DF2, all of them were too strong. RPBE's error is mostly that of NH₃ and two alkanes, which it binds too weakly or not at all. In rev-vdW-DF2, 7 differences between them of over 0.2 eV (0.61 on average) were 25% off, and 100% had the right sign. So rev-vdW-DF2 missed our pass mark (0.2 eV and 25%, with differences under 50% off and 85% right in sign). Trends between faces are barely tested. No measured case had a halogen, a precursor or a large ligand, or was on Mo or a compound.", "In all 26 whole reactions that were checked against tabulated enthalpies (of metal halides, carbonyls and RuO₄), all four methods put the way from the gaseous precursor to the film too far uphill, by a mean 1.6 to 1.9 eV a molecule (47% to 57% of the mean size). Their spread doesn't show this error, and how it's shared among the steps is unknown.", "A random 75 early fragments were searched again, about three times as hard and from another seed. In rev-vdW-DF2 that found a state over 0.1 eV lower (3% of a mean formation energy) in 6 of them, by at most 0.8 eV. The larger ones among them had had about 50 to 65 starts on PET-MAD, where later ones have 112."], "first_starts_that_became_something_else_on_PET-MAD": {"Ti([CH]1[CH][N]2[CH][CH][CH]12)(HN(CH3)2)*": 1, "Ti([CH]1[CH][CH]2[CH][N]2[CH]1)(HN(CH3)2)*": 1}, "formation_energy_eV": {"reaction": "Ti(solid) + 7 CH4(g) + 2 NH3(g) → Ti(HN(CH3)2)CpN* + 11 H2(g)", "rev-vdW-DF2": 5.13, "r²SCAN+rVV10": 5.74, "optB88-vdW": 4.73, "RPBE": 8.09, "range": "3.36 eV, 57% of their mean size (1.01 eV without RPBE)", "signs": "agree"}, "in_rev-vdW-DF2": {"bonded": "Ti to 1 N and 4 Ti; N to 1 Ti", "bonds_to_the_slab_Å": {"Ti1–N(s)": [2.07], "Ti1–Ti(s)": [2.79, 3.03, 3.28, 3.32], "N22–Ti(s)": [1.87]}, "own_bonds_Å": {"Ti1–N6": 2.33, "C2–N6": 1.48, "N6–C8": 1.49, "Ti1–C12": 2.39, "Ti1–C14": 2.51, "C12–C14": 1.44, "Ti1–C16": 2.53, "C14–C16": 1.41, "Ti1–C18": 2.43, "C16–C18": 1.42, "Ti1–C20": 2.37, "C12–C20": 1.42, "C18–C20": 1.42, "Ti1–N22": 1.75}, "bader_charge_e": -0.13, "bader_charges_e": {"Ti1": 1.66, "C2": 0.29, "N6": -1.03, "C8": 0.29, "C12": -0.21, "C14": -0.17, "C16": -0.13, "C18": -0.15, "C20": -0.11, "N22": -1.19}, "work_function_eV": {"clean": 3.18, "with_it": 2.91}, "d_band_centre_of_the_bonded_atoms_when_clean_eV": 0.79, "largest_move_of_a_slab_atom_Å": 0.37, "wavenumbers_cm-1": "42 55 67 83 91 112 127 173 178 202 217 238 256 269 288 312 336 372 421 574 601 603 756 766 781 794 826 828 867 873 879 977 984 1000 1035 1038 1050 1063 1100 1116 1191 1231 1319 1343 1355 1369 1388 1407 1413 1424 1428 1439 1452 1454 2907 2917 2996 3011 3037 3052 3061 3067 3112 3125 3148 3158", "structure_Å": "Ti1 0.00 0.00 2.15; C2 2.52 1.80 3.32; H3 2.41 1.38 4.33; H4 3.01 2.79 3.40; H5 3.14 1.13 2.71; N6 1.18 1.93 2.70; H7 1.36 2.52 1.86; C8 0.30 2.79 3.54; H9 0.80 3.74 3.78; H10 0.05 2.26 4.47; H11 -0.64 2.97 2.99; C12 -0.30 -2.29 2.78; H13 -0.83 -3.04 2.20; C14 1.12 -2.13 2.86; H15 1.87 -2.67 2.28; C16 1.40 -1.20 3.88; H17 2.39 -0.87 4.18; C18 0.16 -0.78 4.45; H19 0.03 -0.06 5.26; C20 -0.89 -1.47 3.79; H21 -1.95 -1.36 3.98; N22 -1.56 0.79 2.06; Ti(s) -1.81 0.84 0.21; Ti(s) 1.18 1.56 -0.16; Ti(s) -1.04 -2.14 -0.11; Ti(s) 1.94 -1.41 -0.14; N(s) 0.10 -0.28 0.11"}, "run_times": ["a search for a fragment's poses with the learned potential PET-MAD (142 atoms): 1,081 s on 16 vCPUs (AMD EPYC).", "relaxations with a learned potential, and not DFT (142 atoms): 48 s on one shared H100.", "rev-vdW-DF2 relaxation of a slab, 5 runs (120 to 142 atoms): 53 to 1,413 s each on 16 vCPUs (AMD EPYC, Intel Xeon).", "rev-vdW-DF2 single point on a slab, with a search for lower electronic states, 3 runs (120 to 142 atoms): 85 to 982 s each on 16 vCPUs (AMD EPYC, Intel Xeon).", "r²SCAN+rVV10 single point on a slab, with a search for lower electronic states, 2 runs (120 to 142 atoms): 158 to 297 s each on 16 vCPUs (AMD EPYC, Intel Xeon).", "optB88-vdW single point on a slab, with a search for lower electronic states, 2 runs (120 to 142 atoms): 63 to 115 s each on 16 vCPUs (AMD EPYC, Intel Xeon).", "RPBE single point on a slab, with a search for lower electronic states, 2 runs (120 to 142 atoms): 30 to 45 s each on 16 vCPUs (AMD EPYC, Intel Xeon).", "rev-vdW-DF2 force constants of an adsorbate by finite differences in the DFT code, 4 runs (142 atoms): 796 to 3,133 s each on 16 vCPUs (AMD EPYC, Intel Xeon)."]}